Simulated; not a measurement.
{"material": "amorphous Ge₂Sm₂O₇ on GaN", "family": "amorphous insulators on GaN and silicon carbide", "design": {"channel": "GaN", "host": "Sm", "guest": "Ge", "share": 0.5, "nitrogen": 0}, "what": "one periodic stack of amorphous Ge₂Sm₂O₇ and GaN(0001), with two interfaces", "formula": "Ga120Sm20Ge20H18N120O79", "method": "Quenched from the melt with the learned potential PET-MAD, and partly relaxed in r²SCAN (our DFT code) with the channel's inner planes held. The barriers use this stack's line-up, HSE06 edges for the channel, and dielectric-dependent PBE0 edges for the vibrating glass. The channel is two mirrored halves, whose backs are capped with hydrogen and face each other across a gap.", "check_against_measurements": {"summary": "Barriers for holes were compared with 18 photoemission values from three groups, mostly of simple oxides on GaN. A change of insulator within one group's values was 0.63 eV off, against 1.03 eV for predicting no change, but among the metal oxides alone it was hardly better than predicting no change. Barriers for electrons failed the same check (1.6 eV off, no better than no change), and oxynitrides, the interface's own dipole and the other properties are unchecked.", "properties": {"barrier for holes": {"bar": "missed, with an error in a change of 0.63 eV, where 0.5 was allowed and predicting no change gives 1.03", "least_change_taken_as_resolved": "0.65 eV"}}, "failed": {"barrier for electrons": "an error in a change of 1.63 eV, against a bar of 0.50 and 1.60 for predicting no change"}}, "known_limit": "Against 12 measured cases on GaN and SiC, ten of this method's conduction edges were within about 0.8 eV, as often high as low. MgO's was about 3 eV too low, and that of an oxide of Al and Ti 1.5 eV too high. So a change in the barrier for electrons between insulators was no better than predicting none. Where our DFT code holds a lanthanide's 4f shell in the core, it uses pslibrary's PAW files with an added f projector. That projector was set by agreement with VASP, so a repeat in VASP isn't wholly independent.", "caveats": ["The learned potential treated Sm as Y. DFT has Sm with its 4f shell in the core, so the edges leave out any 4f levels.", "By our own rule, a cell is partly crystallised if its cations' strongest Bragg peak is over half a perfect crystal's. Glassy ones have 0.15 to 0.4 of it, and some lie between.", "The hybrid's gaps of these glasses can miss those of real films by about 2 eV either way. Silica's is 9.9 eV against a measured 8.9 (Afanas'ev and Stesmans, 2000), and MgO's barriers on GaN are 2.3 eV for holes and 0.1 for electrons, against a measured 1.2 and 2.8 (Supardan and colleagues, 2019)."], "quench_ps": 13.8, "partly_crystallised": false, "strongest_bragg_peak_of_the_cations": 0.255, "barriers_ev": {"electrons": 2.212, "holes": 0.417}, "r2scan_gap_at_one_k_point_ev": 1.6, "largest_force_left_ev_angstrom": 0.34, "structure_from_learned_potential": {"lattice_angstrom": [[9.567, 5.524, 0.0], [-9.567, 5.524, 0.0], [0.0, 0.0, 46.619]], "sites_fractional": [["Ga", 0.0026, 0.4997, 0.6044], ["Ga", 0.1676, 0.8288, 0.5997], ["Ga", 0.0003, 0.9969, 0.6018], ["Ga", 0.1633, 0.3256, 0.604], ["Ga", 0.33, 0.6635, 0.6029], ["Ga", 0.3323, 0.1594, 0.6021], ["Ga", 0.497, 0.4954, 0.5995], ["Ga", 0.664, 0.8249, 0.6035], ["Ga", 0.5031, 0.9993, 0.5997], ["Ga", 0.6693, 0.3378, 0.5996], ["Ga", 0.8313, 0.6561, 0.603], ["Ga", 0.8389, 0.1648, 0.5996], ["N", 0.1676, 0.6633, 0.5876], ["N", 0.3349, 0.9978, 0.5871], ["N", 0.1678, 0.1627, 0.5885], ["N", 0.3272, 0.4946, 0.5886], ["N", 0.5007, 0.8298, 0.5889], ["N", 0.4962, 0.3272, 0.5879], ["N", 0.6675, 0.6622, 0.5882], ["N", 0.8297, 0.9922, 0.5884], ["N", 0.6711, 0.1678, 0.5882], ["N", 0.8385, 0.4987, 0.5872], ["N", 0.9978, 0.828, 0.5893], ["N", 0.0036, 0.3336, 0.5885], ["Ga", 0.1667, 0.6654, 0.5461], ["Ga", 0.3333, 0.0001, 0.5455], ["Ga", 0.167, 0.1668, 0.5464], ["Ga", 0.3314, 0.499, 0.5465], ["Ga", 0.5001, 0.832, 0.5465], ["Ga", 0.499, 0.3322, 0.5458], ["Ga", 0.6676, 0.6667, 0.5463], ["Ga", 0.8324, 0.9981, 0.5462], ["Ga", 0.6676, 0.1672, 0.5458], ["Ga", 0.8352, 0.5008, 0.546], ["Ga", 0.9991, 0.8323, 0.5466], ["Ga", 0.0016, 0.3348, 0.5465], ["N", 0.0, 0.5, 0.5324], ["N", 0.1667, 0.8333, 0.5324], ["N", 0.0, 0.0, 0.5324], ["N", 0.1667, 0.3333, 0.5324], ["N", 0.3333, 0.6667, 0.5324], ["N", 0.3333, 0.1667, 0.5324], ["N", 0.5, 0.5, 0.5324], ["N", 0.6667, 0.8333, 0.5324], ["N", 0.5, 0.0, 0.5324], ["N", 0.6667, 0.3333, 0.5324], ["N", 0.8333, 0.6667, 0.5324], ["N", 0.8333, 0.1667, 0.5324], ["Ga", 0.0, 0.5, 0.4904], ["Ga", 0.1667, 0.8333, 0.4904], ["Ga", 0.0, 0.0, 0.4904], ["Ga", 0.1667, 0.3333, 0.4904], ["Ga", 0.3333, 0.6667, 0.4904], ["Ga", 0.3333, 0.1667, 0.4904], ["Ga", 0.5, 0.5, 0.4904], ["Ga", 0.6667, 0.8333, 0.4904], ["Ga", 0.5, 0.0, 0.4904], ["Ga", 0.6667, 0.3333, 0.4904], ["Ga", 0.8333, 0.6667, 0.4904], ["Ga", 0.8333, 0.1667, 0.4904], ["N", 0.1667, 0.6667, 0.4767], ["N", 0.3333, 1.0, 0.4767], ["N", 0.1667, 0.1667, 0.4767], ["N", 0.3333, 0.5, 0.4767], ["N", 0.5, 0.8333, 0.4767], ["N", 0.5, 0.3333, 0.4767], ["N", 0.6667, 0.6667, 0.4767], ["N", 0.8333, 1.0, 0.4767], ["N", 0.6667, 0.1667, 0.4767], ["N", 0.8333, 0.5, 0.4767], ["N", 0.0, 0.8333, 0.4767], ["N", 1.0, 0.3333, 0.4767], ["Ga", 0.1667, 0.6667, 0.4347], ["Ga", 0.3333, 1.0, 0.4347], ["Ga", 0.1667, 0.1667, 0.4347], ["Ga", 0.3333, 0.5, 0.4347], ["Ga", 0.5, 0.8333, 0.4347], ["Ga", 0.5, 0.3333, 0.4347], ["Ga", 0.6667, 0.6667, 0.4347], ["Ga", 0.8333, 1.0, 0.4347], ["Ga", 0.6667, 0.1667, 0.4347], ["Ga", 0.8333, 0.5, 0.4347], ["Ga", 0.0, 0.8333, 0.4347], ["Ga", 1.0, 0.3333, 0.4347], ["N", 0.0, 0.5, 0.421], ["N", 0.1667, 0.8333, 0.421], ["N", 0.0, 0.0, 0.421], ["N", 0.1667, 0.3333, 0.421], ["N", 0.3333, 0.6667, 0.421], ["N", 0.3333, 0.1667, 0.421], ["N", 0.5, 0.5, 0.421], ["N", 0.6667, 0.8333, 0.421], ["N", 0.5, 0.0, 0.421], ["N", 0.6667, 0.3333, 0.421], ["N", 0.8333, 0.6667, 0.421], ["N", 0.8333, 0.1667, 0.421], ["Ga", 0.0, 0.5, 0.379], ["Ga", 0.1667, 0.8333, 0.379], ["Ga", 0.0, 0.0, 0.379], ["Ga", 0.1667, 0.3333, 0.379], ["Ga", 0.3333, 0.6667, 0.379], ["Ga", 0.3333, 0.1667, 0.379], ["Ga", 0.5, 0.5, 0.379], ["Ga", 0.6667, 0.8333, 0.379], ["Ga", 0.5, 0.0, 0.379], ["Ga", 0.6667, 0.3333, 0.379], ["Ga", 0.8333, 0.6667, 0.379], ["Ga", 0.8333, 0.1667, 0.379], ["N", 0.1667, 0.6667, 0.3653], ["N", 0.3333, 1.0, 0.3653], ["N", 0.1667, 0.1667, 0.3653], ["N", 0.3333, 0.5, 0.3653], ["N", 0.5, 0.8333, 0.3653], ["N", 0.5, 0.3333, 0.3653], ["N", 0.6667, 0.6667, 0.3653], ["N", 0.8333, 1.0, 0.3653], ["N", 0.6667, 0.1667, 0.3653], ["N", 0.8333, 0.5, 0.3653], ["N", 0.0, 0.8333, 0.3653], ["N", 1.0, 0.3333, 0.3653], ["H", 0.3333, 1.0, 0.3434], ["H", 0.1667, 0.1667, 0.3434], ["H", 0.3333, 0.5, 0.3434], ["H", 0.5, 0.8333, 0.3434], ["H", 0.6667, 0.6667, 0.3434], ["H", 0.6667, 0.1667, 0.3434], ["H", 0.8333, 0.5, 0.3434], ["H", 0.0, 0.8333, 0.3434], ["H", 1.0, 0.3333, 0.3434], ["Ga", 0.0003, 0.5034, 0.0071], ["Ga", 0.167, 0.8361, 0.9996], ["Ga", 0.001, 0.9977, 0.9987], ["Ga", 0.1637, 0.3319, 0.9997], ["Ga", 0.3353, 0.6659, 0.9997], ["Ga", 0.337, 0.1746, 0.9985], ["Ga", 0.5033, 0.5037, 0.0005], ["Ga", 0.6649, 0.8364, 0.0], ["Ga", 0.5001, 0.0062, 0.0001], ["Ga", 0.6677, 0.3327, 0.003], ["Ga", 0.8337, 0.6687, 1.0], ["Ga", 0.829, 0.168, 0.9978], ["N", 0.1698, 0.6692, 0.0136], ["N", 0.3311, 0.0044, 0.013], ["N", 0.1652, 0.1657, 0.013], ["N", 0.3321, 0.4967, 0.0137], ["N", 0.4973, 0.8361, 0.0136], ["N", 0.5027, 0.3378, 0.0145], ["N", 0.6693, 0.6717, 0.0139], ["N", 0.8352, 0.0039, 0.0118], ["N", 0.6693, 0.1669, 0.0153], ["N", 0.8349, 0.5048, 0.0151], ["N", 0.9992, 0.8329, 0.0142], ["N", 0.9972, 0.3333, 0.0129], ["Ga", 0.1692, 0.6691, 0.0563], ["Ga", 0.3333, 0.0013, 0.0551], ["Ga", 0.1668, 0.1658, 0.0551], ["Ga", 0.3333, 0.4993, 0.0555], ["Ga", 0.4998, 0.8341, 0.0555], ["Ga", 0.4994, 0.3335, 0.056], ["Ga", 0.6672, 0.6675, 0.0557], ["Ga", 0.834, 0.0006, 0.0547], ["Ga", 0.6672, 0.166, 0.0562], ["Ga", 0.8323, 0.501, 0.057], ["Ga", 0.9999, 0.8335, 0.0556], ["Ga", 0.9993, 0.3311, 0.0561], ["N", 0.0, 0.5, 0.0694], ["N", 0.1667, 0.8333, 0.0694], ["N", 0.0, 0.0, 0.0694], ["N", 0.1667, 0.3333, 0.0694], ["N", 0.3333, 0.6667, 0.0694], ["N", 0.3333, 0.1667, 0.0694], ["N", 0.5, 0.5, 0.0694], ["N", 0.6667, 0.8333, 0.0694], ["N", 0.5, 0.0, 0.0694], ["N", 0.6667, 0.3333, 0.0694], ["N", 0.8333, 0.6667, 0.0694], ["N", 0.8333, 0.1667, 0.0694], ["Ga", 0.0, 0.5, 0.1114], ["Ga", 0.1667, 0.8333, 0.1114], ["Ga", 0.0, 0.0, 0.1114], ["Ga", 0.1667, 0.3333, 0.1114], ["Ga", 0.3333, 0.6667, 0.1114], ["Ga", 0.3333, 0.1667, 0.1114], ["Ga", 0.5, 0.5, 0.1114], ["Ga", 0.6667, 0.8333, 0.1114], ["Ga", 0.5, 0.0, 0.1114], ["Ga", 0.6667, 0.3333, 0.1114], ["Ga", 0.8333, 0.6667, 0.1114], ["Ga", 0.8333, 0.1667, 0.1114], ["N", 0.1667, 0.6667, 0.1252], ["N", 0.3333, 1.0, 0.1252], ["N", 0.1667, 0.1667, 0.1252], ["N", 0.3333, 0.5, 0.1252], ["N", 0.5, 0.8333, 0.1252], ["N", 0.5, 0.3333, 0.1252], ["N", 0.6667, 0.6667, 0.1252], ["N", 0.8333, 1.0, 0.1252], ["N", 0.6667, 0.1667, 0.1252], ["N", 0.8333, 0.5, 0.1252], ["N", 0.0, 0.8333, 0.1252], ["N", 1.0, 0.3333, 0.1252], ["Ga", 0.1667, 0.6667, 0.1671], ["Ga", 0.3333, 1.0, 0.1671], ["Ga", 0.1667, 0.1667, 0.1671], ["Ga", 0.3333, 0.5, 0.1671], ["Ga", 0.5, 0.8333, 0.1671], ["Ga", 0.5, 0.3333, 0.1671], ["Ga", 0.6667, 0.6667, 0.1671], ["Ga", 0.8333, 1.0, 0.1671], ["Ga", 0.6667, 0.1667, 0.1671], ["Ga", 0.8333, 0.5, 0.1671], ["Ga", 0.0, 0.8333, 0.1671], ["Ga", 1.0, 0.3333, 0.1671], ["N", 0.0, 0.5, 0.1809], ["N", 0.1667, 0.8333, 0.1809], ["N", 0.0, 0.0, 0.1809], ["N", 0.1667, 0.3333, 0.1809], ["N", 0.3333, 0.6667, 0.1809], ["N", 0.3333, 0.1667, 0.1809], ["N", 0.5, 0.5, 0.1809], ["N", 0.6667, 0.8333, 0.1809], ["N", 0.5, 0.0, 0.1809], ["N", 0.6667, 0.3333, 0.1809], ["N", 0.8333, 0.6667, 0.1809], ["N", 0.8333, 0.1667, 0.1809], ["Ga", 0.0, 0.5, 0.2228], ["Ga", 0.1667, 0.8333, 0.2228], ["Ga", 0.0, 0.0, 0.2228], ["Ga", 0.1667, 0.3333, 0.2228], ["Ga", 0.3333, 0.6667, 0.2228], ["Ga", 0.3333, 0.1667, 0.2228], ["Ga", 0.5, 0.5, 0.2228], ["Ga", 0.6667, 0.8333, 0.2228], ["Ga", 0.5, 0.0, 0.2228], ["Ga", 0.6667, 0.3333, 0.2228], ["Ga", 0.8333, 0.6667, 0.2228], ["Ga", 0.8333, 0.1667, 0.2228], ["N", 0.1667, 0.6667, 0.2366], ["N", 0.3333, 1.0, 0.2366], ["N", 0.1667, 0.1667, 0.2366], ["N", 0.3333, 0.5, 0.2366], ["N", 0.5, 0.8333, 0.2366], ["N", 0.5, 0.3333, 0.2366], ["N", 0.6667, 0.6667, 0.2366], ["N", 0.8333, 1.0, 0.2366], ["N", 0.6667, 0.1667, 0.2366], ["N", 0.8333, 0.5, 0.2366], ["N", 0.0, 0.8333, 0.2366], ["N", 1.0, 0.3333, 0.2366], ["H", 0.3333, 1.0, 0.2585], ["H", 0.1667, 0.1667, 0.2585], ["H", 0.3333, 0.5, 0.2585], ["H", 0.5, 0.8333, 0.2585], ["H", 0.6667, 0.6667, 0.2585], ["H", 0.6667, 0.1667, 0.2585], ["H", 0.8333, 0.5, 0.2585], ["H", 0.0, 0.8333, 0.2585], ["H", 1.0, 0.3333, 0.2585], ["O", 0.3453, 0.6666, 0.643], ["Sm", 0.8427, 0.0714, 0.7296], ["O", 0.6169, 0.0273, 0.9158], ["O", 0.7588, 0.6674, 0.8493], ["O", 0.3235, 0.2998, 0.7152], ["O", 0.1225, 0.3861, 0.856], ["O", 0.0705, 0.5932, 0.8022], ["O", 0.6761, 0.3569, 0.6387], ["O", 0.6776, 0.1405, 0.7051], ["O", 0.3478, 0.9162, 0.6879], ["O", 0.9857, 0.0003, 0.6412], ["O", 0.4667, 0.559, 0.8564], ["O", 0.2953, 0.5469, 0.8073], ["Ge", 0.0924, 0.7676, 0.8799], ["O", 0.667, 0.917, 0.8541], ["Sm", 0.1855, 0.6014, 0.8394], ["O", 0.5476, 0.3529, 0.6853], ["O", 0.3728, 0.8305, 0.7676], ["Ge", 0.4395, 0.9303, 0.7992], ["O", 0.889, 0.3143, 0.7369], ["O", 0.2481, 0.7669, 0.8841], ["Sm", 0.962, 0.1717, 0.919], ["O", 0.8525, 0.171, 0.826], ["O", 0.1327, 0.302, 0.9602], ["Sm", 0.3417, 0.3169, 0.6709], ["Sm", 0.2234, 0.5907, 0.7691], ["Ge", 0.7086, 0.4829, 0.6685], ["O", 0.847, 0.0082, 0.7764], ["O", 0.4516, 0.6135, 0.7568], ["O", 0.6966, 0.3445, 0.965], ["O", 0.2531, 0.9969, 0.7372], ["Ge", 0.6185, 0.5761, 0.8727], ["Ge", 0.8192, 0.6527, 0.7594], ["O", 0.7082, 0.5517, 0.7893], ["Ge", 0.956, 0.2298, 0.8561], ["O", 0.3654, 0.2463, 0.9611], ["O", 0.1363, 0.0692, 0.796], ["Sm", 0.5949, 0.3072, 0.7872], ["O", 0.6187, 0.7845, 0.7983], ["Ge", 0.6049, 0.7784, 0.7605], ["O", 0.1812, 0.2026, 0.9111], ["Sm", 0.4586, 0.9921, 0.7303], ["O", 0.0518, 0.8323, 0.6895], ["Ge", 0.4494, 0.6219, 0.9409], ["O", 0.6219, 0.0269, 0.8006], ["O", 0.3258, 0.1304, 0.6437], ["Sm", 0.8701, 0.8809, 0.8719], ["Ge", 0.9585, 0.955, 0.7923], ["O", 0.6684, 0.287, 0.9156], ["Sm", 0.1263, 0.6715, 0.6744], ["O", 0.9925, 0.605, 0.863], ["Sm", 0.6632, 0.4779, 0.9314], ["O", 0.8214, 0.6353, 0.6427], ["O", 0.0006, 0.9704, 0.9591], ["Sm", 0.8817, 0.5979, 0.8217], ["O", 0.5076, 0.058, 0.963], ["O", 0.7121, 0.615, 0.6914], ["O", 0.1433, 0.3599, 0.7506], ["O", 0.6199, 0.9101, 0.7376], ["Ge", 0.481, 0.6405, 0.6561], ["O", 0.3242, 0.6329, 0.9613], ["O", 0.5042, 0.7483, 0.9125], ["O", 0.4779, 0.4921, 0.6388], ["Sm", 0.4792, 0.5356, 0.8053], ["Ge", 0.6561, 0.1783, 0.9438], ["O", 0.8478, 0.6665, 0.9596], ["Ge", 0.654, 0.898, 0.9273], ["O", 0.5082, 0.028, 0.6396], ["O", 0.6249, 0.8201, 0.9612], ["O", 0.9781, 0.7132, 0.7396], ["O", 0.8083, 0.4116, 0.6884], ["O", 0.0043, 0.1168, 0.8728], ["Ge", 0.2697, 0.2992, 0.9407], ["O", 0.8199, 0.9512, 0.9144], ["O", 0.0212, 0.2542, 0.6948], ["Sm", 0.8532, 0.8145, 0.6717], ["O", 0.0011, 0.8009, 0.9087], ["Ge", 0.0015, 0.8197, 0.9464], ["O", 0.0237, 0.5248, 0.6425], ["O", 0.6435, 0.7849, 0.6441], ["O", 0.8555, 0.1702, 0.6399], ["O", 0.1409, 0.5631, 0.7147], ["Sm", 0.7012, 0.2007, 0.6619], ["Ge", 0.7375, 0.3208, 0.7235], ["Sm", 0.4741, 0.9015, 0.8738], ["O", 0.3567, 0.8325, 0.83], ["O", 0.5329, 0.5417, 0.961], ["Ge", 0.0794, 0.8886, 0.7261], ["O", 0.5737, 0.4069, 0.8847], ["Ge", 0.0622, 0.385, 0.7208], ["O", 0.8098, 0.1686, 0.9573], ["Sm", 0.2322, 0.197, 0.7545], ["O", 0.7187, 0.7229, 0.7434], ["O", 0.7236, 0.3771, 0.8273], ["Sm", 0.528, 0.4901, 0.7251], ["Sm", 0.6686, 0.2709, 0.8683], ["O", 0.3545, 0.2763, 0.8367], ["O", 0.4126, 0.0754, 0.7966], ["O", 0.8569, 0.0085, 0.6849], ["Sm", 0.2915, 0.3475, 0.8714], ["O", 0.8778, 0.9399, 0.8261], ["O", 0.1449, 0.2788, 0.6441], ["Sm", 0.2826, 0.0623, 0.8331], ["O", 0.4319, 0.5597, 0.6891], ["O", 0.3608, 0.4606, 0.9202], ["Ge", 0.3433, 0.9847, 0.6548], ["O", 0.7268, 0.4656, 0.742], ["O", 0.0882, 0.8918, 0.8567], ["Ge", 0.7357, 0.9769, 0.8181], ["O", 0.8679, 0.2537, 0.8854], ["O", 0.6944, 0.6646, 0.9048], ["O", 0.2027, 0.8377, 0.6388], ["O", 0.1441, 0.8153, 0.9609], ["O", 0.4355, 0.3585, 0.7732], ["O", 0.4699, 0.0852, 0.862], ["Ge", 0.9783, 0.1439, 0.6605], ["O", 0.5928, 0.2064, 0.7468], ["O", 0.9272, 0.7832, 0.7881], ["O", 0.0146, 0.0024, 0.7354]]}, "structure_after_r2scan": {"lattice_angstrom": [[9.567, 5.524, 0.0], [-9.567, 5.524, 0.0], [0.0, 0.0, 46.619]], "sites_fractional": [["Ga", 0.0007, 0.4966, 0.6029], ["Ga", 0.1648, 0.827, 0.601], ["Ga", 0.997, 0.9993, 0.6026], ["Ga", 0.1601, 0.3263, 0.6032], ["Ga", 0.3295, 0.6623, 0.6022], ["Ga", 0.3298, 0.1586, 0.6008], ["Ga", 0.4954, 0.4936, 0.5994], ["Ga", 0.6609, 0.8244, 0.6033], ["Ga", 0.4983, 0.9955, 0.598], ["Ga", 0.6677, 0.3376, 0.5989], ["Ga", 0.8333, 0.6582, 0.6042], ["Ga", 0.8323, 0.1655, 0.6007], ["N", 0.1671, 0.6644, 0.5875], ["N", 0.3294, 0.9943, 0.5867], ["N", 0.1649, 0.1624, 0.5882], ["N", 0.3262, 0.493, 0.588], ["N", 0.4995, 0.8281, 0.5877], ["N", 0.4946, 0.3265, 0.5871], ["N", 0.6677, 0.6616, 0.5887], ["N", 0.8264, 0.9936, 0.5887], ["N", 0.6664, 0.1669, 0.5877], ["N", 0.8371, 0.5004, 0.587], ["N", 0.9972, 0.8305, 0.5899], ["N", 0.999, 0.3295, 0.5877], ["Ga", 0.1669, 0.6662, 0.5462], ["Ga", 0.3321, 0.9992, 0.5454], ["Ga", 0.1662, 0.1666, 0.5465], ["Ga", 0.3312, 0.4988, 0.5464], ["Ga", 0.5002, 0.8316, 0.5461], ["Ga", 0.4989, 0.3323, 0.5456], ["Ga", 0.668, 0.6668, 0.5467], ["Ga", 0.8319, 0.9987, 0.5466], ["Ga", 0.6675, 0.1673, 0.5457], ["Ga", 0.8352, 0.5015, 0.546], ["Ga", 0.9991, 0.8327, 0.5471], ["Ga", 0.0006, 0.3338, 0.5463], ["N", 0.0, 0.5, 0.5324], ["N", 0.1667, 0.8333, 0.5324], ["N", 0.0, 0.0, 0.5324], ["N", 0.1667, 0.3333, 0.5324], ["N", 0.3333, 0.6667, 0.5324], ["N", 0.3333, 0.1667, 0.5324], ["N", 0.5, 0.5, 0.5324], ["N", 0.6667, 0.8333, 0.5324], ["N", 0.5, 0.0, 0.5324], ["N", 0.6667, 0.3333, 0.5324], ["N", 0.8333, 0.6667, 0.5324], ["N", 0.8333, 0.1667, 0.5324], ["Ga", 0.0, 0.5, 0.4904], ["Ga", 0.1667, 0.8333, 0.4904], ["Ga", 0.0, 0.0, 0.4904], ["Ga", 0.1667, 0.3333, 0.4904], ["Ga", 0.3333, 0.6667, 0.4904], ["Ga", 0.3333, 0.1667, 0.4904], ["Ga", 0.5, 0.5, 0.4904], ["Ga", 0.6667, 0.8333, 0.4904], ["Ga", 0.5, 0.0, 0.4904], ["Ga", 0.6667, 0.3333, 0.4904], ["Ga", 0.8333, 0.6667, 0.4904], ["Ga", 0.8333, 0.1667, 0.4904], ["N", 0.1667, 0.6667, 0.4767], ["N", 0.3333, 1.0, 0.4767], ["N", 0.1667, 0.1667, 0.4767], ["N", 0.3333, 0.5, 0.4767], ["N", 0.5, 0.8333, 0.4767], ["N", 0.5, 0.3333, 0.4767], ["N", 0.6667, 0.6667, 0.4767], ["N", 0.8333, 1.0, 0.4767], ["N", 0.6667, 0.1667, 0.4767], ["N", 0.8333, 0.5, 0.4767], ["N", 0.0, 0.8333, 0.4767], ["N", 1.0, 0.3333, 0.4767], ["Ga", 0.1667, 0.6667, 0.4347], ["Ga", 0.3333, 1.0, 0.4347], ["Ga", 0.1667, 0.1667, 0.4347], ["Ga", 0.3333, 0.5, 0.4347], ["Ga", 0.5, 0.8333, 0.4347], ["Ga", 0.5, 0.3333, 0.4347], ["Ga", 0.6667, 0.6667, 0.4347], ["Ga", 0.8333, 1.0, 0.4347], ["Ga", 0.6667, 0.1667, 0.4347], ["Ga", 0.8333, 0.5, 0.4347], ["Ga", 0.0, 0.8333, 0.4347], ["Ga", 1.0, 0.3333, 0.4347], ["N", 0.0, 0.5, 0.421], ["N", 0.1667, 0.8333, 0.421], ["N", 0.0, 0.0, 0.421], ["N", 0.1667, 0.3333, 0.421], ["N", 0.3333, 0.6667, 0.421], ["N", 0.3333, 0.1667, 0.421], ["N", 0.5, 0.5, 0.421], ["N", 0.6667, 0.8333, 0.421], ["N", 0.5, 0.0, 0.421], ["N", 0.6667, 0.3333, 0.421], ["N", 0.8333, 0.6667, 0.421], ["N", 0.8333, 0.1667, 0.421], ["Ga", 0.0, 0.5, 0.379], ["Ga", 0.1667, 0.8333, 0.379], ["Ga", 0.0, 0.0, 0.379], ["Ga", 0.1667, 0.3333, 0.379], ["Ga", 0.3333, 0.6667, 0.379], ["Ga", 0.3333, 0.1667, 0.379], ["Ga", 0.5, 0.5, 0.379], ["Ga", 0.6667, 0.8333, 0.379], ["Ga", 0.5, 0.0, 0.379], ["Ga", 0.6667, 0.3333, 0.379], ["Ga", 0.8333, 0.6667, 0.379], ["Ga", 0.8333, 0.1667, 0.379], ["N", 0.1667, 0.6667, 0.3653], ["N", 0.3333, 1.0, 0.3653], ["N", 0.1667, 0.1667, 0.3653], ["N", 0.3333, 0.5, 0.3653], ["N", 0.5, 0.8333, 0.3653], ["N", 0.5, 0.3333, 0.3653], ["N", 0.6667, 0.6667, 0.3653], ["N", 0.8333, 1.0, 0.3653], ["N", 0.6667, 0.1667, 0.3653], ["N", 0.8333, 0.5, 0.3653], ["N", 0.0, 0.8333, 0.3653], ["N", 1.0, 0.3333, 0.3653], ["H", 0.3333, 1.0, 0.3434], ["H", 0.1667, 0.1667, 0.3434], ["H", 0.3333, 0.5, 0.3434], ["H", 0.5, 0.8333, 0.3434], ["H", 0.6667, 0.6667, 0.3434], ["H", 0.6667, 0.1667, 0.3434], ["H", 0.8333, 0.5, 0.3434], ["H", 0.0, 0.8333, 0.3434], ["H", 1.0, 0.3333, 0.3434], ["Ga", 0.0011, 0.5039, 0.0062], ["Ga", 0.1685, 0.8375, 0.9996], ["Ga", 0.0032, 1.0, 0.999], ["Ga", 0.1673, 0.3331, 0.0001], ["Ga", 0.3356, 0.667, 0.9998], ["Ga", 0.3419, 0.1763, 0.9989], ["Ga", 0.505, 0.5055, 0.001], ["Ga", 0.6663, 0.8376, 0.0005], ["Ga", 0.502, 0.0069, 0.9999], ["Ga", 0.6706, 0.3336, 0.0024], ["Ga", 0.8353, 0.6706, 1.0], ["Ga", 0.8296, 0.1679, 0.9982], ["N", 0.1702, 0.6702, 0.0136], ["N", 0.3333, 0.0052, 0.0131], ["N", 0.169, 0.1668, 0.0133], ["N", 0.3341, 0.4988, 0.014], ["N", 0.498, 0.8366, 0.0139], ["N", 0.5067, 0.3402, 0.0147], ["N", 0.6711, 0.6731, 0.0142], ["N", 0.8371, 0.0047, 0.0123], ["N", 0.6705, 0.1677, 0.0155], ["N", 0.8366, 0.5064, 0.015], ["N", 0.001, 0.8349, 0.0142], ["N", 0.9995, 0.3343, 0.0127], ["Ga", 0.169, 0.669, 0.0561], ["Ga", 0.3336, 0.0013, 0.0551], ["Ga", 0.1672, 0.1658, 0.0551], ["Ga", 0.3336, 0.4996, 0.0556], ["Ga", 0.4998, 0.8343, 0.0555], ["Ga", 0.5002, 0.3339, 0.056], ["Ga", 0.6675, 0.6677, 0.0557], ["Ga", 0.8341, 0.0007, 0.0548], ["Ga", 0.6671, 0.1661, 0.0562], ["Ga", 0.8324, 0.5012, 0.0567], ["Ga", 1.0, 0.8337, 0.0556], ["Ga", 0.9994, 0.3314, 0.0558], ["N", 0.0, 0.5, 0.0694], ["N", 0.1667, 0.8333, 0.0694], ["N", 0.0, 0.0, 0.0694], ["N", 0.1667, 0.3333, 0.0694], ["N", 0.3333, 0.6667, 0.0694], ["N", 0.3333, 0.1667, 0.0694], ["N", 0.5, 0.5, 0.0694], ["N", 0.6667, 0.8333, 0.0694], ["N", 0.5, 0.0, 0.0694], ["N", 0.6667, 0.3333, 0.0694], ["N", 0.8333, 0.6667, 0.0694], ["N", 0.8333, 0.1667, 0.0694], ["Ga", 0.0, 0.5, 0.1114], ["Ga", 0.1667, 0.8333, 0.1114], ["Ga", 0.0, 0.0, 0.1114], ["Ga", 0.1667, 0.3333, 0.1114], ["Ga", 0.3333, 0.6667, 0.1114], ["Ga", 0.3333, 0.1667, 0.1114], ["Ga", 0.5, 0.5, 0.1114], ["Ga", 0.6667, 0.8333, 0.1114], ["Ga", 0.5, 0.0, 0.1114], ["Ga", 0.6667, 0.3333, 0.1114], ["Ga", 0.8333, 0.6667, 0.1114], ["Ga", 0.8333, 0.1667, 0.1114], ["N", 0.1667, 0.6667, 0.1252], ["N", 0.3333, 1.0, 0.1252], ["N", 0.1667, 0.1667, 0.1252], ["N", 0.3333, 0.5, 0.1252], ["N", 0.5, 0.8333, 0.1252], ["N", 0.5, 0.3333, 0.1252], ["N", 0.6667, 0.6667, 0.1252], ["N", 0.8333, 1.0, 0.1252], ["N", 0.6667, 0.1667, 0.1252], ["N", 0.8333, 0.5, 0.1252], ["N", 0.0, 0.8333, 0.1252], ["N", 1.0, 0.3333, 0.1252], ["Ga", 0.1667, 0.6667, 0.1671], ["Ga", 0.3333, 1.0, 0.1671], ["Ga", 0.1667, 0.1667, 0.1671], ["Ga", 0.3333, 0.5, 0.1671], ["Ga", 0.5, 0.8333, 0.1671], ["Ga", 0.5, 0.3333, 0.1671], ["Ga", 0.6667, 0.6667, 0.1671], ["Ga", 0.8333, 1.0, 0.1671], ["Ga", 0.6667, 0.1667, 0.1671], ["Ga", 0.8333, 0.5, 0.1671], ["Ga", 0.0, 0.8333, 0.1671], ["Ga", 1.0, 0.3333, 0.1671], ["N", 0.0, 0.5, 0.1809], ["N", 0.1667, 0.8333, 0.1809], ["N", 0.0, 0.0, 0.1809], ["N", 0.1667, 0.3333, 0.1809], ["N", 0.3333, 0.6667, 0.1809], ["N", 0.3333, 0.1667, 0.1809], ["N", 0.5, 0.5, 0.1809], ["N", 0.6667, 0.8333, 0.1809], ["N", 0.5, 0.0, 0.1809], ["N", 0.6667, 0.3333, 0.1809], ["N", 0.8333, 0.6667, 0.1809], ["N", 0.8333, 0.1667, 0.1809], ["Ga", 0.0, 0.5, 0.2228], ["Ga", 0.1667, 0.8333, 0.2228], ["Ga", 0.0, 0.0, 0.2228], ["Ga", 0.1667, 0.3333, 0.2228], ["Ga", 0.3333, 0.6667, 0.2228], ["Ga", 0.3333, 0.1667, 0.2228], ["Ga", 0.5, 0.5, 0.2228], ["Ga", 0.6667, 0.8333, 0.2228], ["Ga", 0.5, 0.0, 0.2228], ["Ga", 0.6667, 0.3333, 0.2228], ["Ga", 0.8333, 0.6667, 0.2228], ["Ga", 0.8333, 0.1667, 0.2228], ["N", 0.1667, 0.6667, 0.2366], ["N", 0.3333, 1.0, 0.2366], ["N", 0.1667, 0.1667, 0.2366], ["N", 0.3333, 0.5, 0.2366], ["N", 0.5, 0.8333, 0.2366], ["N", 0.5, 0.3333, 0.2366], ["N", 0.6667, 0.6667, 0.2366], ["N", 0.8333, 1.0, 0.2366], ["N", 0.6667, 0.1667, 0.2366], ["N", 0.8333, 0.5, 0.2366], ["N", 0.0, 0.8333, 0.2366], ["N", 1.0, 0.3333, 0.2366], ["H", 0.3333, 1.0, 0.2585], ["H", 0.1667, 0.1667, 0.2585], ["H", 0.3333, 0.5, 0.2585], ["H", 0.5, 0.8333, 0.2585], ["H", 0.6667, 0.6667, 0.2585], ["H", 0.6667, 0.1667, 0.2585], ["H", 0.8333, 0.5, 0.2585], ["H", 0.0, 0.8333, 0.2585], ["H", 1.0, 0.3333, 0.2585], ["O", 0.3489, 0.6622, 0.641], ["Sm", 0.8497, 0.1078, 0.732], ["O", 0.6188, 0.0258, 0.916], ["O", 0.7065, 0.6484, 0.8429], ["O", 0.3226, 0.2925, 0.7168], ["O", 0.1317, 0.3668, 0.8532], ["O", 0.0711, 0.5993, 0.8043], ["O", 0.6726, 0.3619, 0.6376], ["O", 0.6934, 0.1749, 0.71], ["O", 0.3975, 0.9972, 0.6883], ["O", 0.9709, 0.0093, 0.6414], ["O", 0.4379, 0.5466, 0.8578], ["O", 0.2993, 0.5553, 0.8058], ["Ge", 0.0648, 0.7367, 0.8811], ["O", 0.6609, 0.9117, 0.8523], ["Sm", 0.1856, 0.5871, 0.8411], ["O", 0.5503, 0.3384, 0.6851], ["O", 0.3857, 0.8342, 0.7667], ["Ge", 0.4447, 0.9254, 0.799], ["O", 0.9097, 0.3587, 0.7367], ["O", 0.23, 0.7552, 0.8824], ["Sm", 0.9752, 0.1545, 0.9231], ["O", 0.8397, 0.175, 0.8334], ["O", 0.1447, 0.2996, 0.961], ["Sm", 0.3268, 0.3065, 0.6713], ["Sm", 0.2147, 0.6024, 0.7683], ["Ge", 0.6998, 0.4825, 0.6673], ["O", 0.8524, 0.0453, 0.7801], ["O", 0.4559, 0.627, 0.7545], ["O", 0.7093, 0.3443, 0.9648], ["O", 0.2503, 0.0128, 0.7397], ["Ge", 0.5946, 0.5621, 0.8718], ["Ge", 0.8238, 0.6625, 0.7578], ["O", 0.7221, 0.545, 0.7858], ["Ge", 0.9684, 0.22, 0.8593], ["O", 0.3826, 0.251, 0.9618], ["O", 0.132, 0.0701, 0.7984], ["Sm", 0.5665, 0.2943, 0.7963], ["O", 0.623, 0.8076, 0.795], ["Ge", 0.6053, 0.7916, 0.757], ["O", 0.1976, 0.1858, 0.9132], ["Sm", 0.4655, 0.0302, 0.7348], ["O", 0.0488, 0.8664, 0.692], ["Ge", 0.4398, 0.6151, 0.9415], ["O", 0.6231, 0.0445, 0.8025], ["O", 0.321, 0.1285, 0.6413], ["Sm", 0.8494, 0.864, 0.8702], ["Ge", 0.9566, 0.9672, 0.7892], ["O", 0.6657, 0.281, 0.9149], ["Sm", 0.047, 0.6437, 0.6748], ["O", 0.9565, 0.567, 0.8688], ["Sm", 0.6586, 0.4729, 0.9306], ["O", 0.8426, 0.6454, 0.6444], ["O", 0.9999, 0.975, 0.9591], ["Sm", 0.8834, 0.6104, 0.8226], ["O", 0.5106, 0.0587, 0.963], ["O", 0.6794, 0.611, 0.6859], ["O", 0.1443, 0.3725, 0.7487], ["O", 0.6266, 0.9302, 0.7361], ["Ge", 0.4767, 0.6324, 0.6558], ["O", 0.3169, 0.6309, 0.9615], ["O", 0.503, 0.7432, 0.9135], ["O", 0.4802, 0.4865, 0.6386], ["Sm", 0.5021, 0.5677, 0.8062], ["Ge", 0.6605, 0.1766, 0.9437], ["O", 0.848, 0.6713, 0.9597], ["Ge", 0.6516, 0.8952, 0.9285], ["O", 0.4892, 0.0062, 0.6371], ["O", 0.6224, 0.8207, 0.9623], ["O", 0.993, 0.7278, 0.7409], ["O", 0.8197, 0.4371, 0.6868], ["O", 0.019, 0.1037, 0.8733], ["Ge", 0.2817, 0.2966, 0.9413], ["O", 0.8116, 0.9364, 0.9146], ["O", 0.0358, 0.273, 0.6939], ["Sm", 0.8379, 0.8288, 0.6742], ["O", 0.0017, 0.8063, 0.9089], ["Ge", 0.0015, 0.8231, 0.9464], ["O", 0.0242, 0.5131, 0.6404], ["O", 0.6385, 0.7827, 0.6436], ["O", 0.836, 0.1772, 0.6408], ["O", 0.1487, 0.5838, 0.7116], ["Sm", 0.6545, 0.1846, 0.665], ["Ge", 0.7516, 0.355, 0.7247], ["Sm", 0.467, 0.8907, 0.8749], ["O", 0.3519, 0.8316, 0.8291], ["O", 0.5291, 0.5425, 0.9616], ["Ge", 0.0796, 0.9056, 0.729], ["O", 0.5452, 0.3939, 0.8851], ["Ge", 0.0747, 0.4081, 0.7181], ["O", 0.8099, 0.1605, 0.958], ["Sm", 0.2312, 0.2204, 0.7592], ["O", 0.7278, 0.7413, 0.7419], ["O", 0.7238, 0.3871, 0.8308], ["Sm", 0.5247, 0.4926, 0.7257], ["Sm", 0.6948, 0.2558, 0.8676], ["O", 0.3729, 0.252, 0.8327], ["O", 0.3972, 0.0552, 0.7926], ["O", 0.8514, 0.0319, 0.6865], ["Sm", 0.2979, 0.3142, 0.8702], ["O", 0.8767, 0.9458, 0.8246], ["O", 0.1343, 0.2831, 0.6426], ["Sm", 0.265, 0.023, 0.8316], ["O", 0.4131, 0.5465, 0.6882], ["O", 0.3573, 0.456, 0.9206], ["Ge", 0.3343, 0.9828, 0.6542], ["O", 0.7463, 0.5114, 0.7327], ["O", 0.0467, 0.8368, 0.853], ["Ge", 0.7414, 0.9907, 0.8173], ["O", 0.8951, 0.2518, 0.8902], ["O", 0.6973, 0.6602, 0.901], ["O", 0.1874, 0.8322, 0.6415], ["O", 0.1455, 0.8217, 0.9608], ["O", 0.4402, 0.3819, 0.7752], ["O", 0.4757, 0.0804, 0.8607], ["Ge", 0.9668, 0.1583, 0.6599], ["O", 0.6142, 0.2543, 0.7509], ["O", 0.9158, 0.7917, 0.7872], ["O", 0.0025, 0.0041, 0.7434]]}, "definitions": "The barrier for holes is the channel's valence edge less the insulator's, and that for electrons is the insulator's conduction edge less the channel's. By our own rule, the glass's valence edge passes over one filled level for every 20 anions, which in oxides usually puts it 0.2 to 0.7 eV under the highest, and with nitrogen can put it further. Its conduction edge passes over up to as many empty levels that are spread over fewer than ten atoms.", "run_times": ["r²SCAN and HSE06 on the channel's crystal in our DFT code (4 atoms): 11 s on 16 vCPUs (Intel Xeon).", "melt, quench and vibrations of the glass with PET-MAD, 6 runs (99 atoms): 1,603 to 1,769 s each on 4 vCPUs (AMD EPYC).", "r²SCAN relaxation of the glass in our DFT code, 6 runs (99 atoms): 178 to 341 s each on 16 vCPUs (AMD EPYC, Intel Xeon).", "levels of the glass in our DFT code, once with HSE06 and twice with dielectric-dependent PBE0, 6 runs (99 atoms): 287 to 642 s each on 16 vCPUs (AMD EPYC, Intel Xeon).", "melt and quench of the insulator on the channel with PET-MAD, 10 runs (287 atoms): 807 to 1,542 s each on 16 vCPUs (AMD EPYC, Intel Xeon).", "r²SCAN relaxation of the stack in our DFT code, 10 runs (377 atoms): 390 to 853 s each on 16 vCPUs (AMD EPYC, Intel Xeon)."]}